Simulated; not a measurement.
{"formula": "MgNbNi4", "space_group": "F-43m", "property": "orbital make-up of the electronic states", "method": {"name": "r²SCAN, with Löwdin's projections of the states", "program": "our DFT code", "known_error": "In our tests on 61 crystals, our DFT code and VASP agreed within 0.05 eV on a centre and 1 point on a share nine times in ten, but another choice of orbitals often changes a share by 10 to 60% of itself, and typically moves a centre by 0.1 eV, or by 0.3 for an early metal's d and 0.7 for a metal's p."}, "notes": ["Our DFT code projects the states on free atoms' orbitals, made orthogonal by Löwdin's method, and our own script averages over energy, so counts and shares are approximate.", "A shell's centre is the mean energy of the middle 80% of its filled states, over all its element's atoms, and its marks are the means around their 10% and 90% points. Its count includes its share of the bonds, so a formally empty shell has one too.", "Energies are from the Fermi level, and states are counted down to −12 eV, or −17 for Nb 4d. A shell may have gaps between its marks, so its centre is a mean and needn't be a level. Weight in a distant band can pull a mark far out, and the centre too.", "Densities of states are of both spins, and are converged to about 5%, except beside narrow peaks and in dips. Those at the Fermi level are averaged over about 0.1 eV, so beside a steep edge they take in its tail.", "The rest of the states lies in shells that aren't named, such as most elements' outer s, or in no orbital, as between the atoms. Most metals' empty p shells aren't projected on, so their neighbours' counts and shares take in part of that weight."], "caution": "The crystal's structure or ground state is in some doubt; see the notes after the results.", "values": {"filled_shells": {"Nb 4d": {"electrons_per_atom": 4.5, "centre_eV": -2.93, "lower_mark_eV": -5.0, "upper_mark_eV": -0.7}, "Ni 3d": {"electrons_per_atom": 8.9, "centre_eV": -2.34, "lower_mark_eV": -4.0, "upper_mark_eV": -0.8}}, "states_at_the_fermi_level_per_eV_per_atom": 0.81, "mean_states_per_eV_per_atom_in_ranges_from_the_fermi_level": {"−1.5 to 0 eV": 1.38, "−0.3 to 0 eV": 0.76, "0 to 0.3 eV": 0.93, "0 to 1.5 eV": 0.84}, "shares_at_the_fermi_level_percent": {"Ni 3d": 56, "Nb 4d": 21, "the rest": 23}, "states_at_the_fermi_level_per_eV_per_atom_of_its_element": {"Nb 4d": 1.02, "Ni 3d": 0.68}}, "structure": {"cell": {"a": 6.707}, "sites": [["Mg", "4a", 0, 0, 0], ["Nb", "4c", 0.25, 0.25, 0.25], ["Ni", "16e", 0.6252, 0.6252, 0.6252]], "relaxed_in": "r²SCAN", "starting_structure": "a calculated one from the Alexandria database"}, "ground_state": {"method": "r²SCAN", "program": "our DFT code", "energy_above_hull_meV_per_atom": 51, "magnetic_order": "ferromagnetic", "kind_of_order_is_decided_in_this_method": false}, "notes_on_the_results": {"notes": ["Within 1.5 eV of the Fermi level the density of states, per eV and atom and averaged over about 0.1 eV, is highest (2.55) at −1.40 eV. It stays above half of that from −1.63 to −0.93 eV, which reaches beyond those 1.5 eV. Within 1.5 eV of the Fermi level it is lowest (0.20) at +1.25 eV.", "The remaining notes are on the crystal's structure and ground state.", "The magnetic order is undecided, since the lowest states are too close to rank with confidence. DFT often gives a metal weak moments that the real one lacks, so this one's may not be real."]}, "run_times": {"this_property": ["Our DFT code, r²SCAN single point with density of states (6 atoms, 9×9×9 k-mesh, 17×17×17 k-mesh for the density of states, spin-polarised): 96 s on 4 vCPUs (Intel Xeon)."]}}